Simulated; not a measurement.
{"formula": "Sr16Ti12O39", "space_group": "P1", "property": "magnetic ground state among collinear orders", "method": {"name": "r²SCAN+U (U = 1.4 eV on Ti)", "program": "dft", "known_error": "On oxides and halides with a U in our tests, it told rightly whether a magnet has a net moment or is an antiferromagnet in 158 of 184, missed measured ordered moments by 0.3 μB on average, and gave an order to 10 of 11 that really have none. Its competing phases and elements may have used any of our builds. Put on one zero, their energies agreed within 0.13 meV per atom in nine of ten, but about one magnetic run in fifty ended in another state."}, "notes": ["The moments are spins alone, and a site's is that within a sphere whose radius is about 0.4 of its atom's shortest bond.", "A label such as Ti1 counts that element's sites, in the structure's order.", "The polarisation is averaged over about 0.1 eV.", "A U can give moments to a compound with one d electron that really has none, as it does the metal SrVO₃, and VO₂, whose ions really pair."], "caution": "Some of these results are doubtful; see the notes after them.", "values": {"magnetic_order": "ferrimagnetic", "kind_of_order_is_decided_in_this_method": true, "net_moment_μB_per_formula_unit": 0.68, "magnetisation_T": 0.009, "site_moments_μB": {"Ti1": [0.48, -0.48], "Ti2": 0.09, "Ti3": 0.05, "Ti4": [0.06, -0.06], "Ti5": 0.09, "Ti6": 0.05, "Ti8": 0.04, "Ti9": 0.05, "Ti10": [0.06, -0.06], "Ti11": 0.09, "Ti12": 0.05}, "spin_polarisation_at_fermi_level_percent": 35, "list_of_orders": [{"order": "parallel spins on Ti1, Ti4 and Ti10 with Ti2, Ti5 and Ti11 opposed", "energy_meV_per_magnetic_atom": -0.5}, {"order": "spins opposed in none of the Ti10–Ti4 pairs at 3.92 Å and all of the Ti1–Ti10 pairs at 14.34 Å", "energy_meV_per_magnetic_atom": -0.3}, {"order": "parallel spins", "energy_meV_per_magnetic_atom": 0}]}, "structure": {"cell": {"a": 7.85, "b": 8.761, "c": 14.344, "alpha": 79.44, "beta": 82.14, "gamma": 63.38}, "sites": [["Sr", "1a", 0, 0, 0], ["Sr", "1a", 0.031, 0.072, 0.7228], ["Sr", "1a", 0.0595, 0.1417, 0.4569], ["Sr", "1a", 0.1962, 0.4457, 0.266], ["Sr", "1a", 0.2253, 0.5146, 1.0001], ["Sr", "1a", 0.2636, 0.5809, 0.7229], ["Sr", "1a", 0.3023, 0.6422, 0.4576], ["Sr", "1a", 0.4515, 0.9355, 0.2658], ["Sr", "1a", 0.4827, -0.0001, 1.0001], ["Sr", "1a", 0.5179, 0.0717, 0.7233], ["Sr", "1a", 0.5518, 0.1405, 0.461], ["Sr", "1a", 0.7076, 0.4459, 0.2644], ["Sr", "1a", 0.7427, 0.5148, 0.9999], ["Sr", "1a", 0.7763, 0.5815, 0.7229], ["Sr", "1a", 0.807, 0.6463, 0.4575], ["Sr", "1a", 0.9622, 0.9365, 0.2656], ["Ti", "1a", 0.0952, 0.222, 0.141], ["Ti", "1a", 0.1296, 0.2913, 0.8641], ["Ti", "1a", 0.1639, 0.362, 0.5825], ["Ti", "1a", 0.345, 0.7216, 0.1413], ["Ti", "1a", 0.381, 0.7891, 0.8626], ["Ti", "1a", 0.416, 0.8586, 0.5808], ["Ti", "1a", 0.5926, 0.2179, 0.1572], ["Ti", "1a", 0.6314, 0.295, 0.8487], ["Ti", "1a", 0.6665, 0.364, 0.5737], ["Ti", "1a", 0.8449, 0.7226, 0.1413], ["Ti", "1a", 0.8786, 0.7941, 0.8626], ["Ti", "1a", 0.9143, 0.8649, 0.5807], ["O", "1a", 0.0045, 0.5439, 0.8596], ["O", "1a", 0.0383, 0.6118, 0.5878], ["O", "1a", 0.0786, 0.1868, 0.2808], ["O", "1a", 0.0951, 0.7224, 0.1402], ["O", "1a", 0.1117, 0.2573, 0.0003], ["O", "1a", 0.1299, 0.7918, 0.8617], ["O", "1a", 0.1484, 0.3258, 0.7253], ["O", "1a", 0.1645, 0.8605, 0.5856], ["O", "1a", 0.1797, 0.3971, 0.4437], ["O", "1a", 0.2232, 0.9652, 0.142], ["O", "1a", 0.2559, 0.0409, 0.8597], ["O", "1a", 0.2897, 0.1089, 0.5874], ["O", "1a", 0.3326, 0.6764, 0.2809], ["O", "1a", 0.3576, 0.2244, 0.1313], ["O", "1a", 0.3588, 0.7637, 0.001], ["O", "1a", 0.3846, 0.2893, 0.8718], ["O", "1a", 0.4044, 0.8126, 0.7248], ["O", "1a", 0.4154, 0.3613, 0.5832], ["O", "1a", 0.4298, 0.8984, 0.4427], ["O", "1a", 0.4747, 0.4675, 0.131], ["O", "1a", 0.5077, 0.5287, 0.877], ["O", "1a", 0.5408, 0.6101, 0.5815], ["O", "1a", 0.576, 0.1855, 0.2859], ["O", "1a", 0.5952, 0.7223, 0.1401], ["O", "1a", 0.6298, 0.7918, 0.8622], ["O", "1a", 0.6459, 0.3263, 0.7226], ["O", "1a", 0.6645, 0.8613, 0.5845], ["O", "1a", 0.6846, 0.398, 0.4398], ["O", "1a", 0.7178, 0.9817, 0.1307], ["O", "1a", 0.7484, 0.0473, 0.8772], ["O", "1a", 0.7894, 0.1137, 0.581], ["O", "1a", 0.8223, 0.6984, 0.2808], ["O", "1a", 0.8346, 0.2244, 0.132], ["O", "1a", 0.8663, 0.7501, 0.001], ["O", "1a", 0.8729, 0.2896, 0.8707], ["O", "1a", 0.8895, 0.84, 0.7248], ["O", "1a", 0.9137, 0.3613, 0.5851], ["O", "1a", 0.9357, 0.8932, 0.4427], ["O", "1a", 0.9669, 0.4784, 0.1422]], "relaxed_in": "r²SCAN+U (U = 1.4 eV on Ti)", "starting_structure": "a guess, made by putting other elements into another crystal's structure, and relaxing or resizing it with learned potentials"}, "ground_state": {"method": "r²SCAN+U", "program": "dft", "energy_above_hull_meV_per_atom": 5}, "notes_on_the_results": {"notes": ["By their coarse meshes of k-points, the list's energies can be several meV off.", "The lowest calculated mixture of competing phases rests on the fitted energy of Ti, with which that metal's compounds are usually off by 0.1 eV for each of its atoms, and seldom by over 0.3. Alloys and other metal-rich compounds of Ti are left out in r²SCAN+U, and one of them might lower the mixture.", "Spins are opposed in all of the Ti1–Ti1 pairs at 7.85 Å and in half at 8.76 Å.", "This is the lowest state found from 15 collinear starts. The list's distances and energies, per magnetic atom, are from rougher runs with fewer k-points, on the structure relaxed from parallel spins. With the two compared states relaxed and with the full k-points, this state lies 23 meV per magnetic atom below the state that is the list's zero. The list leaves out further states, from +4.5 up. The atoms that count as magnetic here are 1/12 of the Ti.", "This order ends lower than any in the list, after a relaxation that shifts atoms by up to 0.05 Å.", "The electrons with a U may settle in several states, and this is the lowest that a search found in this cell.", "The ground state's Fermi level lies about 0.6 eV above a gap of about 2.3 eV, with 4 electrons between them for every 134 atoms.", "The crystal comes out as a metal with its U, which suits insulators: a U favours moments, and an order of charges or orbitals that would open a gap can be missed."]}}